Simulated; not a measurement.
{"formula": "Cs3CeY3Se8", "space_group": "R-3m", "property": "effective masses", "method": {"name": "r²SCAN+rVV10 without spin–orbit coupling or phonons, as the bare bands' conductivity masses, averaged over each edge's carriers at 300 K", "program": "The DFT code and BoltzTraP2 26.3.1"}, "notes": ["A carrier's mass is the harmonic mean over directions.", "The distance to the next band is the least at one k-point, among the states within 0.1 eV of the edge.", "A density-of-states mass gives the effective density of states at 300 K, and can lie under the conductivity mass where a band isn't parabolic.", "Spin–orbit coupling splits a degenerate valence top, and can make the holes' density-of-states mass lighter.", "Values are capped at 50 mₑ. A heavier mass is only rough, and the interpolation's noise can make it far too light.", "Coordinates of k are in the reciprocal axes of the conventional cell.", "The remaining notes are on the crystal's structure and ground state.", "r²SCAN leaves the 4f electron of trivalent Ce at the Fermi level, which can make an insulator a metal. A partly filled 4f shell has several states in r²SCAN, and a calculation can end in one that is up to 0.1 eV per atom above the lowest."], "caution": "Some of these results are doubtful; see the notes after them.", "values": {"electron_mass_mₑ": "over 50", "electron_masses_by_direction_mₑ": {"in the ab plane": "over 50", "along c": "over 50"}, "electron_density_of_states_mass_mₑ": 26, "effective_density_of_conduction_states_at_300_K_per_cm3": 3.4e+21, "conduction_bottom_at": "zone-boundary point k = (0, 0, 1.5)", "distance_to_the_next_conduction_band_eV": 0.18, "hole_mass_mₑ": 1.1, "hole_masses_by_direction_mₑ": {"in the ab plane": 0.78, "along c": 12}, "hole_density_of_states_mass_mₑ": 2.5, "effective_density_of_valence_states_at_300_K_per_cm3": 9.9e+19, "valence_top_at": "Γ", "distance_to_the_next_valence_band_eV": 0.0}, "structure": {"cell": {"a": 8.359, "c": 25.284}, "sites": [["Cs", "9d", 0.5, 0, 0.5], ["Ce", "3a", 0, 0, 0], ["Y", "9e", 0.5, 0, 0], ["Se", "6c", 0, 0, 0.2716], ["Se", "18h", 0.1663, 0.8337, 0.0616]], "relaxed_in": "r²SCAN+rVV10", "starting_structure": "a calculated one from the Alexandria database"}, "ground_state": {"method": "r²SCAN+rVV10", "program": "dft", "energy_above_hull_meV_per_atom": 16, "magnetic_order": "none"}, "notes_on_the_results": {"notes": ["The conduction band comes within 0.02 eV of its bottom at Γ too.", "Electrons, whose edge lies at the zone-boundary point k = (0, 0, 1.5): 2100 mₑ in the ab plane and 4200 along c, with a harmonic mean of 2500. Their band comes within 0.02 eV of that edge at Γ, where the gap counts as direct. Their density-of-states mass, with all bands and valleys, is 26.5 mₑ. At the edge's own wavevector, the next band lies 0.21 eV higher. Among the states within 0.1 eV of the edge, that vertical distance falls to about 0.18 eV.", "Two bands meet at the valence top, to within 5 meV.", "HSE06 puts a band edge in another valley, so the masses may differ from these.", "The conduction band may be cerium's 4f, which r²SCAN misplaces.", "The remaining notes are on the crystal's structure and ground state.", "At its size, the gap in r²SCAN+rVV10 is typically 20 to 40% too narrow, by our tests, and can be under half the real one.", "Its Ce comes out tetravalent, with no moment, which is doubtful in a compound without N, O, F or Cl: in our tests Ce was trivalent in all 30 such compounds that had a gap and a measured structure, though most of their formulas ask for that. So the real crystal, if it exists, may have moments on Ce, and then a narrower gap or none, whatever the method's usual error."], "on_the_method": {"known_error": "We have no test on bands as narrow as its electrons', whose masses depend strongly on the functional, and whose real carriers often hop as small polarons."}}, "run_times": {"this_property": ["r²SCAN+rVV10 single point with band energies, 6 runs (15 atoms, 25 k-points): from 7 s (bands at 17 k-points) to 56 s (bands at 320 k-points) on 16 vCPUs (Intel Xeon), summing to 3.1 min.", "BoltzTraP2, band interpolation and Boltzmann transport (15 atoms, 12 bands, 461 irreducible k-points): 15 s on 4 vCPUs (Intel Xeon).", "Together these used 51 vCPU-minutes."]}}